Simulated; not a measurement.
{"formula": "TmPd2Sn", "space_group": "Fm-3m", "property": "Bader charges", "method": {"name": "r²SCAN, with Bader's analysis of the density", "program": "our DFT code", "known_error": "In our tests on ten compounds of lanthanides with 4f in the core, our DFT code's charge on the lanthanide was 0.03 to 0.08 e higher than VASP's, and no other element's differed by more."}, "notes": ["A Bader charge is not an oxidation state: in a salt it's usually smaller, and in an alloy it also counts how the atoms share the space.", "Our own script averages the atoms' charges, and gives any maximum of the density on a bond between two like atoms of a non-metal or metalloid to those atoms.", "Electrons between the atoms, as in an electride, count as an atom's unless the density has a maximum there.", "The values leave out spin–orbit coupling.", "The remaining notes are on the crystal's structure and ground state.", "Tm is calculated as trivalent, with its 4f electrons held in the core, so their moment and levels are left out. Its PAW file is pslibrary's, regenerated with an added f projector that was set by agreement with VASP.", "The ground state's values with spin–orbit coupling are our DFT code's without it, plus the changes that VASP finds in r²SCAN, since our DFT code can't add it with our PAW files that hold 4f electrons in the core."], "values": {"mean_charges_e": {"Tm": 1.65, "Pd": -0.86, "Sn": 0.07}, "mean_basin_volumes_Å3": {"Tm": 14.1, "Pd": 20.1, "Sn": 20.4}}, "structure": {"cell": {"a": 6.681}, "sites": [["Tm", "4a", 0, 0, 0], ["Pd", "8c", 0.25, 0.25, 0.25], ["Sn", "4b", 0.5, 0.5, 0.5]], "relaxed_in": "r²SCAN", "starting_structure": "a measured one from the Crystallography Open Database"}, "ground_state": {"method": "r²SCAN", "program": "our DFT code", "energy_above_hull_meV_per_atom": 0, "magnetic_order_without_4f_moments": "none"}, "run_times": {"this_property": ["Our DFT code, r²SCAN single point with Bader charges (4 atoms, 14×14×14 k-mesh): 9 s on 4 vCPUs (AMD EPYC)."]}}